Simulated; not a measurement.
{"formula": "KNbO3", "space_group": "Pm-3m", "property": "the elastic constants, and the bulk, shear and Young's moduli", "method": {"name": "small strains, starting from the crystal as relaxed in r²SCAN", "program": "our DFT code", "run_in": "r²SCAN", "as_run": ["Our DFT code strained the relaxed crystal, in r²SCAN."], "in_general": "The cell is strained slightly along each independent direction, its atoms are relaxed, and the elastic constants are read from the stresses, in the ground state's own method and magnetic order. The moduli are Hill's means for a dense polycrystal at 0 K. They say how a perfect crystal gives at first, and nothing of when it yields or breaks. Our DFT code, VASP or ABINIT gives the forces and stresses, and our own scripts fit the constants to them. Outside our DFT code they also relax the atoms, and they correct VASP's stress for its cutoff."}, "notes": ["Our DFT code strained the relaxed crystal, in r²SCAN."], "values": {"bulk_modulus_in_GPa": 195, "shear_modulus_in_GPa": 125, "Young's_modulus_in_GPa": 310}, "structure": {"cell": {"a": 3.996}, "sites": [["K", "1a", 0, 0, 0], ["Nb", "1b", 0.5, 0.5, 0.5], ["O", "3c", 0, 0.5, 0.5]], "relaxed_in": "r²SCAN", "starting_structure": "a calculated one from the Materials Project"}, "notes_on_the_results": {"notes": ["Elastic constants in GPa (atoms relaxed under strains of about 1%): C₁₁ = 425, C₁₂ = 80.8, C₄₄ = 101.", "A polycrystal, by Hill's mean: bulk modulus 195 GPa, shear modulus 125 GPa, Young's modulus 310 GPa, Poisson's ratio 0.24."]}, "run_times": {"this_calculation": ["Our DFT code, r²SCAN relaxation in a fixed cell for the elastic constants, 2 runs (5 atoms, 250 k-points, 1 step): 4 s each on 4 vCPUs (AMD EPYC)."]}}